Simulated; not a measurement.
{"formula": "C12H10HgSe2", "space_group": "P2_1/c", "property": "orbital make-up of the electronic states", "method": {"name": "r²SCAN+rVV10, with Löwdin's projections of the states", "program": "our DFT code", "known_error": "In our tests on 61 crystals, our DFT code and VASP agreed within 0.05 eV on a centre and 1 point on a share nine times in ten, but another choice of orbitals often changes a share by 10 to 60% of itself, and typically moves a centre by 0.1 eV, or by 0.3 for an early metal's d and 0.7 for a metal's p."}, "notes": ["Our DFT code projects the states on free atoms' orbitals, made orthogonal by Löwdin's method, and our own script averages over energy, so counts and shares are approximate.", "A shell's centre is the mean energy of the middle 80% of its filled states, over all its element's atoms, and its marks are the means around their 10% and 90% points. Its count includes its share of the bonds, so a formally empty shell has one too.", "Energies are from the valence-band top, and states are counted down to −12 eV, or −17 for Hg 5d, C 2p and Se 4p. A shell may have gaps between its marks, so its centre is a mean and needn't be a level. Weight in a distant band can pull a mark far out, and the centre too.", "The shares of the highest filled and the lowest empty state are means over any states that are degenerate with them. Those within 0.3 eV can differ, since a flatter band nearby can outweigh that state.", "These states are calculated without spin–orbit coupling, which would split Hg 5d and Se 4p.", "The remaining notes are on the crystal's structure and ground state.", "In a crystal of molecules, the gap in r²SCAN+rVV10 was typically 35 to 45% narrower than by G₀W₀ in our tests."], "caution": "Some of these results are doubtful; see the notes after them.", "values": {"filled_shells": {"Hg 5d": {"electrons_per_atom": 9.9, "centre_eV": -6.37, "lower_mark_eV": -7.0, "upper_mark_eV": -5.7}, "C 2p": {"electrons_per_atom": 3.1, "centre_eV": null, "lower_mark_eV": null, "upper_mark_eV": -1.7}, "H 1s": {"electrons_per_atom": 0.7, "centre_eV": -6.3, "lower_mark_eV": -10.3, "upper_mark_eV": -3.6}, "Se 4p": {"electrons_per_atom": 4.4, "centre_eV": -2.26, "lower_mark_eV": -6.2, "upper_mark_eV": -0.2}}, "shares_within_0.3_eV_of_the_valence_band_top_percent": {"Se 4p": 82, "C 2p": 12, "Hg 5d": 3, "the rest": 3}, "shares_within_0.3_eV_of_the_conduction_band_bottom_percent": {"Se 4p": 31, "C 2p": 24, "Hg 5d": 3, "H 1s": 1, "the rest": 41}, "shares_of_the_highest_filled_state_percent": {"Se 4p": 80, "C 2p": 11, "Hg 5d": 5, "the rest": 4}, "shares_of_the_lowest_empty_state_percent": {"Se 4p": 34, "C 2p": 15, "Hg 5d": 4, "H 1s": 1, "the rest": 46}}, "structure": {"cell": {"a": 14.666, "b": 5.512, "c": 7.261, "beta": 103.18}, "sites": [["Hg", "2a", 0, 0, 0], ["C", "4e", 0.2215, 0.0106, 0.3061], ["C", "4e", 0.2544, 0.6906, 0.7249], ["C", "4e", 0.2823, 0.1997, 0.3786], ["C", "4e", 0.3476, 0.7012, 0.7135], ["C", "4e", 0.376, 0.1851, 0.3699], ["C", "4e", 0.4088, 0.5143, 0.7873], ["H", "4e", 0.2074, 0.6611, 0.1716], ["H", "4e", 0.2572, 0.1442, 0.9431], ["H", "4e", 0.3717, 0.6429, 0.1469], ["H", "4e", 0.4231, 0.1687, 0.9292], ["H", "4e", 0.4819, 0.5247, 0.7812], ["Se", "4e", 0.0945, 0.0199, 0.3356]], "relaxed_in": "r²SCAN+rVV10", "starting_structure": "a measured one from the Crystallography Open Database"}, "ground_state": {"method": "r²SCAN+rVV10", "program": "our DFT code", "energy_above_hull_meV_per_atom": 177, "magnetic_order": "none"}, "notes_on_the_results": {"notes": ["Part of C 2p lies far down, among the s bands, which pull its lower mark down to −11.7 eV, and can pull its centre too, which comes out at −5.56 eV, so neither is given as a value.", "The rest of the states lies in shells that aren't named, such as most elements' outer s, or in no orbital, as between the atoms. At the conduction-band bottom it is so large that the named shells are a poor description. Most metals' empty p shells aren't projected on, so their neighbours' counts and shares take in part of that weight."]}, "run_times": {"this_property": ["Our DFT code, r²SCAN+rVV10 single point with density of states (50 atoms, 60 k-points, 320-point k-mesh for the density of states): 2.2 min on 16 vCPUs (Intel Xeon)."]}}